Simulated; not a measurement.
{"film": "amorphous In–Zn oxide (In:Zn = 5:1)", "defect": "one added H", "method": "Plane-wave PAW DFT in VASP 6.6.1, with the potentials In_d, Ga_d_GW, Zn, O and H, at 450 eV, in a periodic amorphous cell of about 72 metal atoms, made self-consistent at the one k-point (¼, ¼, ¼). Each run begins with a rough one in PBEsol, which in a charged cell gives a BRMIX warning, as it starts from neutral atoms. Every run is a single point at a structure that r²SCAN relaxed in our DFT code, in a cell that a learned potential had quenched. A defect's structure is a minimum from a search about one site. It needn't be the lowest there, nor its charge the stable one. The cell has one defect for about 100 O, and a uniform background cancels any charge. Its O are matched to the perfect film's by the least movement, which also names any vacant site, and a distance from the defect is from the nearest of that site and its H. r²SCAN and LAK are meta-GGAs, and HSE06 is a screened hybrid. A shift is a core electron's binding energy, as XPS sees it, less its element's mean in the perfect cell. An initial-state shift has no hole, and is that of the depth of r²SCAN's 1s level, for the metals too. A shift with the hole comes from the cost in total energy of taking an electron from one atom's O 1s, In 3d, Ga 2p or Zn 2p shell and out of the cell, while the valence electrons relax, without spin, and the atoms and the other core electrons are held. That cost less the 1s level's depth is set against its mean over eight O, or two atoms of that metal, drawn at random from the perfect cell, and the difference is added to the initial-state shift. A defect's cell is aligned with the perfect one on the levels of the half of the atoms that lie furthest from the defect. The atoms described are any hydroxyl's O, the nearest metal to any H on metal and, where electrons are trapped, the nearby metal or pair of metals whose spheres gain most s electrons in r²SCAN. Beside an H, those must also match the metals that hold the electrons in our DFT code. If that leaves no O or no metal, the most changed one is added, which is that within 4 Å whose 1s level the defect moves most, up or down. In, Ga and Zn count as bonded to O within 2.65, 2.35 and 2.5 Å, and to H within 2.45, 2.2 and 2.25, and H to O within 1.3.", "film's_making": "The film is modelled by 7 cubic, periodic and stoichiometric cells of 174 atoms, with no surface and no hydrogen of their own. A learned potential cooled each from a melt, at 30 K/ps from 1,900 to 700 K, at no pressure. Most compositions were cooled more slowly, but those like this one then tend to crystallise. 1 more of this film's cells was dropped for beginning to crystallise. r²SCAN relaxed the cells to zero pressure, though a cube keeps a shear stress of about 1 GPa, and aged them: it put a vacancy (neutral, and +2) or a proton at each O, or a hydride beside each metal atom, relaxed, undid that and relaxed again, and kept any form that was over 0.04 eV lower with no O–O or metal–metal bond. A wider search can still find lower ones. A sputtered or ALD film isn't made so, and its structure may differ.", "known_errors": "An initial-state shift can have the wrong sign beside a defect: in our first 450 or so defects, r²SCAN's hole added 0.4 to 1.0 eV at a hydroxyl, and took 0.3 to 1.0 eV from a metal with trapped electrons, 0.2 ± 0.1 from a hydride's metal and 0.1 ± 0.2 from an O beside a vacancy. Beside a charged defect that was alone, with no free carriers, the shifts would be roughly 0.2 eV higher for each positive charge and lower for each negative one, which can be 100% of them, and that isn't added. The few drawn atoms leave the zero of the shifts with a hole unsure by about 0.04 eV, or 8% of a shift of 0.5 eV. In five defects' cells, a cutoff of 600 eV or four k-points moved r²SCAN's shifts by at most 0.01 eV, or 2% of their mean size. Between gases, such shifts were within about 5% of those of PySCF with all electrons, though each metal had only two or three gases. No larger cell was tried, and no second code has repeated a film.", "lab_check": "Against hydroxyls' measured O 1s shifts in eight crystalline hydroxides and oxyhydroxides, r²SCAN's were 14% (0.16 eV) off on average, mostly too small, which passes our bar of 25%. LAK's and HSE06's were 12% off. In amorphous InGaZnO₄, ZnGa₂O₄ and ZnAl₂O₄, seven separations of O 1s from a metal's line, less the same in that metal's own oxide, were 92% (0.23 eV) off in r²SCAN, which misses that bar, though the sources themselves scatter by 0.1 to 0.3 eV. The shifts of metal–metal bonds in GaSe and InSe had the right sign and were 33% too small, but are too few for a test. No shift at a vacancy or a hydride was checked.", "series": "XPS shifts: added H atoms in amorphous In–Zn oxide (In:Zn = 5:1)", "cell": {"name": "cell 4, site 76", "atoms_with_no_defect": "In60 Zn12 O102", "side_Å": 13.25, "film's_density_g/cm³": 6.63}, "charge": "−1", "hydrogen_is": "H on metal", "atoms_within_4_Å_of_the_defect_or_described_below,_by_their_numbers_in_this_cell,_xyz_in_Å": "H 174: 0.00 0.00 0.00; In 35: 1.43 -0.77 -0.81; In 46: -0.60 0.79 1.89; O 100: -1.46 -1.08 1.53; O 89: 1.18 1.02 -2.02; O 93: -2.22 1.48 0.61; In 27: -2.75 -0.49 -0.14; O 164: 0.90 2.40 1.18; O 143: 1.44 -2.50 0.41; O 76: 2.93 0.14 0.37; O 88: -1.90 -0.09 -2.30; In 49: -0.63 -2.88 0.81; O 91: 1.29 -0.11 2.77; In 21: 1.31 2.76 -0.82; O 168: 0.43 -2.45 -2.20; In 34: -0.69 1.48 -2.92; O 80: -2.14 -2.54 -0.83; Zn 64: 2.00 -1.91 2.40; In 7: 2.71 1.42 2.08; O 139: -0.55 3.24 -1.80; In 56: -1.56 -2.18 -2.86; O 73: 2.97 -1.05 -2.41", "about_this_form": ["This form came from a search for H on metal, which usually isn't the lowest at this charge: in r²SCAN a hydroxyl beside a metal–metal bond is often lower."], "atoms": [{"line": "O 1s of atom 100", "is": "the most changed O within 4 Å", "neighbours_(and_how_many_O_each_metal_has)": "In at 2.10 Å (5 O), In at 2.11 Å (6 O), In at 2.19 Å (6 O)", "from_the_defect_Å": 2.38, "in_the_perfect_film": "In at 2.16 Å (5 O), In at 2.21 Å (6 O), In at 2.27 Å (6 O), In at 2.29 Å (6 O)", "moved_from_there_Å": 1.35, "initial-state_shift_in_r²SCAN_eV": -0.89, "of_which_the_change_from_the_perfect_film_eV": -0.99, "shift_with_the_hole_eV": {"r²SCAN": -0.99, "LAK": -1.03, "HSE06": -1.03}}, {"line": "In 3d of atom 35", "is": "the nearest metal to an H on metal", "neighbours": "O at 2.11, 2.12, 2.17, 2.24 and 2.39 Å; H at 1.81 Å; nearest metal In at 3.29 Å", "from_the_defect_Å": 1.81, "in_the_perfect_film": "O at 2.08, 2.10, 2.11, 2.29, 2.32 and 2.33 Å; nearest metal In at 3.14 Å", "moved_from_there_Å": 0.18, "initial-state_shift_in_r²SCAN_eV": -0.21, "of_which_the_change_from_the_perfect_film_eV": -0.16, "shift_with_the_hole_eV": {"r²SCAN": -0.38, "LAK": -0.4, "HSE06": -0.39}}], "other_atoms_within_4_Å": {"columns": "the atom (and its neighbours), its distance from the defect in Å, its initial-state shift in r²SCAN, and the change in that from the perfect film, in eV", "rows": ["In 46 (5 O and 1 H, was 5 O) 2.13 0.04 -0.33", "O 89 (In4) 2.55 0.12 -0.36", "O 93 (In3) 2.74 -0.26 -0.17", "In 27 (6 O) 2.80 -0.44 -0.11", "O 164 (In4) 2.82 0.32 -0.14", "O 143 (In3Zn) 2.91 -0.16 0.06", "O 76 (In3) 2.96 -0.56 -0.04", "O 88 (In4) 2.98 -0.16 -0.06", "In 49 (6 O) 3.06 -0.15 -0.30", "O 91 (In3Zn) 3.06 0.03 0.00", "In 21 (5 O) 3.16 0.25 -0.02", "O 168 (In4) 3.32 0.06 -0.08", "In 34 (5 O) 3.35 -0.25 -0.03", "O 80 (In4) 3.42 -0.24 -0.02", "Zn 64 (5 O) 3.66 -0.07 -0.03", "In 7 (6 O) 3.70 -0.63 -0.08", "O 139 (In3) 3.75 0.09 -0.04", "In 56 (6 O) 3.92 -0.25 0.01", "O 73 (In4) 3.97 0.35 0.06"]}, "initial-state_shifts_in_r²SCAN_of_the_cell's_102_O": {"mean_change_from_the_perfect_film_of_the_12_within_4_Å_eV": -0.15, "greatest_eV": {"here": 0.86, "at_the_same_sites_in_the_perfect_film": 0.88}, "number_over_+0.8_eV": {"here": 1, "at_the_same_sites_in_the_perfect_film": 1}}, "rough_addition_to_the_shifts_beside_the_defect_if_it_were_alone,_with_no_background_or_free_carriers,_as_a_point_charge_in_the_film's_calculated_static_permittivity_eV": -0.16, "mean_seconds_for_one_hole_on_16_vCPUs,_with_the_last_two_starting_from_r²SCAN's_orbitals": {"the start in PBEsol": 257, "r²SCAN": 383, "LAK": 602, "HSE06": 2770}, "run_times": ["r²SCAN ground state, with core levels and field gradients, in VASP, 2 runs (174 to 175 atoms): 573 to 716 s each on 16 vCPUs (AMD EPYC, Intel Xeon).", "single points with a core hole in r²SCAN, then LAK, then HSE06, in VASP, 2 runs (175 atoms): 3,785 to 4,242 s each on 16 vCPUs (AMD EPYC).", "LAK ground state, with core levels and field gradients, in VASP (175 atoms): 604 s on 16 vCPUs (Intel Xeon).", "HSE06 ground state, with core levels and field gradients, in VASP (175 atoms): 3,854 s on 16 vCPUs (AMD EPYC)."]}